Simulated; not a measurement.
{"formula": "C8H8N8O7", "space_group": "P-1", "property": "refractive index and optical absorption", "method": {"name": "r²SCAN+rVV10 by independent particles, moved to HSE06's gap, without excitons, local fields, phonons or spin–orbit coupling", "program": "dft", "known_error": "In our tests on three crystals of molecules or rare-gas atoms the refractive index was 6 to 9% too high, partly because their relaxed cells are denser than the measured ones."}, "notes": ["Local fields, which are strong in a molecule or a molecular ion, would lower the index most along its bonds, and can halve the birefringence, though they hardly changed a carbonate's.", "The onsets rest on HSE06's gap, which is too narrow in such crystals, and leave out excitons, which lower a real edge and so take back much of that error, or reverse it. In our two tests, that gap lay 0.3 and 0.4 eV above the measured edge of absorption.", "Coordinates of k are in the reciprocal axes of the conventional cell.", "The remaining notes are on the crystal's structure and ground state.", "In a crystal of molecules, the gap in r²SCAN+rVV10 was typically 35 to 45% narrower than by G₀W₀ in our tests."], "values": {"refractive_index_at_long_wavelengths": 1.88, "electronic_permittivity": 3.55, "refractive_index_at_589_nm": 2.02, "refractive_index_at_589_nm_by_polarisation": {"at 30° from b": 1.56, "at 57° from a": 2.16, "at 32° from c": 2.26}, "birefringence_at_long_wavelengths": 0.542, "birefringence_at_589_nm": 0.696, "abbe_number": 6.4, "onset_of_direct_absorption_at_1_per_μm_eV": 3.03, "onset_above_band_gap_eV": 0.01, "onset_of_direct_absorption_at_10_per_μm_eV": 3.05, "direct_absorption_at_589_nm_per_μm": 0, "efficiency_of_an_ideal_solar_cell_0.5_μm_thick_by_direct_absorption_percent": 4.2}, "structure": {"cell": {"a": 5.723, "b": 9.813, "c": 11.467, "alpha": 105.31, "beta": 101.77, "gamma": 96.02}, "sites": [["C", "2i", 0.0487, 0.3629, 0.3597], ["C", "2i", 0.0721, 0.383, 0.2476], ["C", "2i", 0.1005, 0.2245, 0.8059], ["C", "2i", 0.1159, 0.6759, 0.8676], ["C", "2i", 0.1607, 0.7166, 0.6345], ["C", "2i", 0.3236, 0.7625, 0.8514], ["C", "2i", 0.3339, 0.1539, 0.6413], ["C", "2i", 0.3487, 0.7802, 0.7398], ["H", "2i", 0.1762, 0.815, 0.103], ["H", "2i", 0.1944, 0.4084, 0.4424], ["H", "2i", 0.1567, 0.4073, 0.9453], ["H", "2i", 0.2539, 0.1126, 0.5418], ["H", "2i", 0.3625, 0.3994, 0.8489], ["H", "2i", 0.4025, 0.2678, 0.6645], ["H", "2i", 0.4774, 0.0952, 0.6666], ["H", "2i", 0.5102, 0.8443, 0.7343], ["O", "2i", 0.0299, 0.6666, 0.4226], ["O", "2i", 0.1097, 0.6534, 0.9687], ["O", "2i", 0.2728, 0.1509, 0.0593], ["O", "2i", 0.3237, 0.4974, 0.1555], ["O", "2i", 0.3533, 0.8248, 0.5176], ["O", "2i", 0.4552, 0.5069, 0.3484], ["O", "2i", 0.4796, 0.877, 0.0612], ["N", "2i", 0.0128, 0.9901, 0.3303], ["N", "2i", 0.091, 0.8488, 0.1739], ["N", "2i", 0.1547, 0.9797, 0.2577], ["N", "2i", 0.147, 0.1341, 0.7061], ["N", "2i", 0.1829, 0.7373, 0.5177], ["N", "2i", 0.2137, 0.3549, 0.8698], ["N", "2i", 0.2957, 0.4671, 0.2506], ["N", "2i", 0.4771, 0.167, 0.0423]], "relaxed_in": "r²SCAN+rVV10", "starting_structure": "a measured one from the Crystallography Open Database"}, "ground_state": {"method": "r²SCAN+rVV10", "program": "dft", "energy_above_hull_meV_per_atom": 524, "magnetic_order": "none"}, "notes_on_the_results": {"notes": ["Every transition is moved up by 0.75 eV, which makes the least direct gap 3.03 eV, as in HSE06. That is also its band gap, to within 0.02 eV.", "The transition across r²SCAN+rVV10's least direct gap, at the zone-boundary point k = (0.5, 0, 0), is weak: its Kane energy 2|p|²/m is 0.48 eV, as a mean over polarisations. The first transition at that point whose mean Kane energy is 1 eV or more lies 2.08 eV higher. But absorption is strong just above that gap, so the transition across the least direct gap doesn't describe the edge.", "Some polarisation reaches 1 per μm at 3.03 eV, and at 3.55 eV all of them do, a spread of 0.52 eV. The first polarisation lies at 36° from a and the last at 41° from b, 79° apart.", "Up to 10 eV, the mean ε₂, smoothed by 0.1 eV, has 6 peaks, of which the lowest in energy and the most prominent are 4.1 at 3.2 eV, 3.9 at 5.3 eV, 2.9 at 7.0 eV and 1.4 at 9.0 eV.", "Sunlight (AM1.5G) offers 1.8 mA/cm² above the band gap of 3.02 eV, of which a film 500 nm thick on a mirror, with no reflection at its front, absorbs 1.7. With only the radiative loss of a perfect absorber with that gap, a film's efficiency would be 4.2%.", "The remaining notes are on the crystal's structure and ground state.", "Its volume ends 7% smaller than in the measured structure from which it began. The calculation leaves out thermal and zero-point expansion."]}, "run_times": {"this_property": ["HSE06 single point with band energies (62 atoms, 20 k-points, bands at 6 k-points): 52 s on 32 vCPUs (Intel Xeon).", "r²SCAN+rVV10 single point with independent-particle optics (62 atoms, 36 k-points, 18-point k-mesh for the optics, 269 bands, k·p interpolation between the k-points): 51 s on 16 vCPUs (Intel Xeon).", "r²SCAN+rVV10 single point with independent-particle optics (62 atoms, 36 k-points, 1 k-point for the optics, 80 empty bands): 38 s on 16 vCPUs (Intel Xeon).", "Together these used 51 vCPU-minutes."]}}